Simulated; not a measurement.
{"formula": "C7H6ClNS", "space_group": "P-1", "property": "electric field gradients and quadrupole couplings", "method": {"name": "r²SCAN+rVV10", "program": "dft", "known_error": "In our tests on 74 crystals, 83 quadrupole couplings of various elements lay typically 10% from the measured ones, and within 25% four times in five, though small ones can be far off."}, "notes": ["The gradients are for atoms at rest. Vzz is the tensor's principal value of largest size. A coupling is the size of eQVzz/h, for the isotope's tabulated quadrupole moment Q (Stone, IAEA, INDC(NDS)-0833, 2021). A site's number counts its element's sites in the structure's order.", "Our tests had no ²H, and no ¹⁴N in a molecule. Where water or a CH₃, NH₃ or NH₄ group turns, a measured coupling is an average, and can be far smaller.", "The remaining notes are on the crystal's structure and ground state.", "In a crystal of molecules, the gap in r²SCAN+rVV10 was typically 35 to 45% narrower than by G₀W₀ in our tests."], "caution": "Some of these results are doubtful; see the notes after them.", "structure": {"cell": {"a": 3.852, "b": 5.585, "c": 16.476, "alpha": 91.02, "beta": 95.71, "gamma": 90.65}, "sites": [["C", "2i", -0.0032, 0.2546, 0.2332], ["C", "2i", 0.0584, 0.7879, 0.6864], ["C", "2i", 0.0623, 0.3725, 0.3756], ["C", "2i", 0.176, 0.4618, 0.2133], ["C", "2i", 0.2359, 0.5784, 0.3551], ["C", "2i", 0.2595, 0.5052, 0.1288], ["C", "2i", 0.2919, 0.6261, 0.2753], ["H", "2i", 0.0219, 0.3385, 0.4385], ["H", "2i", 0.1064, 0.8753, 0.8129], ["H", "2i", 0.1429, 0.1581, 0.0935], ["H", "2i", 0.1978, 0.9477, 0.6711], ["H", "2i", 0.2789, 0.3379, 0.0184], ["H", "2i", 0.4315, 0.7855, 0.2599], ["N", "2i", 0.2008, 0.3255, 0.0756], ["S", "2i", 0.4304, 0.7662, 0.1006], ["Cl", "2i", 0.3993, 0.7774, 0.4325]], "relaxed_in": "r²SCAN+rVV10", "starting_structure": "a measured one from the Crystallography Open Database"}, "values": {"sites": {"C1": {"Vzz_1e21_V_per_m2": 2.93, "asymmetry": 0.14}, "C2": {"Vzz_1e21_V_per_m2": 3.07, "asymmetry": 0.06}, "C3": {"Vzz_1e21_V_per_m2": 2.93, "asymmetry": 0.24}, "C4": {"Vzz_1e21_V_per_m2": 2.13, "asymmetry": 0.71}, "C5": {"Vzz_1e21_V_per_m2": -3.58, "asymmetry": 0.72}, "C6": {"Vzz_1e21_V_per_m2": 3.77, "asymmetry": 0.31}, "C7": {"Vzz_1e21_V_per_m2": 2.81, "asymmetry": 0.19}, "H1": {"Vzz_1e21_V_per_m2": 2.85, "asymmetry": 0.06, "isotope": "2H", "quadrupole_coupling_size_MHz": 0.197, "highest_NQR_line_MHz": 0.151}, "H2": {"Vzz_1e21_V_per_m2": 2.81, "asymmetry": 0.09, "isotope": "2H", "quadrupole_coupling_size_MHz": 0.194, "highest_NQR_line_MHz": 0.15}, "H3": {"Vzz_1e21_V_per_m2": 3.43, "asymmetry": 0.16, "isotope": "2H", "quadrupole_coupling_size_MHz": 0.237, "highest_NQR_line_MHz": 0.188}, "H4": {"Vzz_1e21_V_per_m2": 2.88, "asymmetry": 0.06, "isotope": "2H", "quadrupole_coupling_size_MHz": 0.199, "highest_NQR_line_MHz": 0.152}, "H5": {"Vzz_1e21_V_per_m2": 3.16, "asymmetry": 0.16, "isotope": "2H", "quadrupole_coupling_size_MHz": 0.218, "highest_NQR_line_MHz": 0.172}, "H6": {"Vzz_1e21_V_per_m2": 2.85, "asymmetry": 0.06, "isotope": "2H", "quadrupole_coupling_size_MHz": 0.197, "highest_NQR_line_MHz": 0.151}, "N": {"Vzz_1e21_V_per_m2": -5.23, "asymmetry": 0.39, "isotope": "14N", "quadrupole_coupling_size_MHz": 2.58, "highest_NQR_line_MHz": 2.19}, "S": {"Vzz_1e21_V_per_m2": 18.8, "asymmetry": 0.9, "isotope": "33S", "quadrupole_coupling_size_MHz": 31.5, "highest_NQR_line_MHz": 17.7}, "Cl": {"Vzz_1e21_V_per_m2": 34.7, "asymmetry": 0.11, "Vzz_axis": "towards a neighbouring C", "isotope": "35Cl", "quadrupole_coupling_size_MHz": 68.5, "highest_NQR_line_MHz": 34.3}}}, "ground_state": {"method": "r²SCAN+rVV10", "program": "dft", "energy_above_hull_meV_per_atom": 245, "magnetic_order": "none"}, "notes_on_the_results": {"notes": ["By Löwdin's projections, Cl's p orbital along the axis of Vzz holds 1.28 electrons, and the two across it 1.94 each on average. These counts move charge from anions to cations, so they compare only between sites with like neighbours, and to about 0.03 electron. In our tests such counts followed large changes of a gradient, but not always those of about 10%.", "Where the asymmetry is near 1, Vzz's sign and axis say little.", "The remaining notes are on the crystal's structure and ground state.", "Its volume ends 7% smaller than in the measured structure from which it began. The calculation leaves out thermal and zero-point expansion."]}, "run_times": {"this_property": ["r²SCAN+rVV10 single point with electric field gradients (32 atoms, 120 k-points): 12 s on 16 vCPUs (AMD EPYC).", "r²SCAN+rVV10 single point (32 atoms, 120 k-points): 15 s on 16 vCPUs (AMD EPYC).", "Together these used 7.2 vCPU-minutes."]}}